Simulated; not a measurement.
{"formula": "Ca2ZrMoO6", "space_group": "P-1", "property": "band gap", "method": {"name": "HSE06, without phonons or spin–orbit coupling", "program": "dft", "known_error": "In our one test on a magnet of a 4d or 5d metal HSE06's gap was about 2 eV wider than the measured one, and in 44 magnetic insulators of 3d metals it missed by 0.7 eV on average."}, "notes": ["Whether the gap is direct is judged in the zone of the magnetic cell, which is twice as large as the crystal's primitive cell and folds its bands.", "An atomic sphere holds only a third to three quarters of a 4d or 5d ion's spin.", "The remaining notes are on the crystal's structure and ground state.", "The gap in r²SCAN+U may be too narrow, but a U on Mo or W can also open a gap in a crystal that is really a metal.", "r²SCAN+U can choose the wrong magnetic order, or give one to a crystal that really has none."], "caution": "Some of these results are doubtful; see the notes after them.", "structure": {"cell": {"a": 5.569, "b": 5.593, "c": 5.641, "alpha": 60.28, "beta": 60.63, "gamma": 89.71}, "sites": [["Ca", "2i", 0.2547, 0.7566, 0.5182], ["Zr", "1a", 0, 0, 0], ["Mo", "1e", 0.5, 0.5, 0], ["O", "2i", 0.1898, 0.3202, -0.0002], ["O", "2i", 0.2662, 0.7543, 0.0998], ["O", "2i", 0.3068, 0.191, 0.5028]], "relaxed_in": "r²SCAN+U (U = 2.7 eV on Mo)", "starting_structure": "a calculated one from the Alexandria database"}, "values": {"band_gap_eV": 1.29, "gap_type": "indirect", "least_direct_gap_eV": 1.37, "sizes_of_the_largest_moments_within_atomic_spheres_μB": {"Mo": 1.06}}, "ground_state": {"method": "r²SCAN+U", "program": "dft", "energy_above_hull_meV_per_atom": 31, "band_gap_eV": 1.15, "magnetic_order": "antiferromagnetic"}, "notes_on_the_results": {"notes": ["HSE06 can hold up moments and open a false gap in a compound of a 4d or 5d metal that is really a metal, as many ruthenates and molybdates are."]}, "run_times": {"this_property": ["HSE06 single point with band energies, 2 runs (20 atoms, 36 k-points, bands at 6 k-points, spin-polarised): 68 to 69 s each on 16 vCPUs (AMD EPYC).", "PBEsol+U single point, 2 runs (20 atoms, 12 k-points, spin-polarised): 8 to 9 s each on 4 vCPUs (AMD EPYC).", "PBEsol+U search for the lowest filling of the orbitals (20 atoms, 12 k-points, spin-polarised, light settings): 45 s on 4 vCPUs (AMD EPYC).", "Together these used 41 vCPU-minutes."]}}